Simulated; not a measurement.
{"formula": "HfMo2O8", "space_group": "C2/c", "property": "surface energy and band edges", "of": {"face": "(1 1 -1)", "termination": "2 O, with O at 0.19 Å beneath it as cut"}, "method": {"name": "r²SCAN on a slab, with HSE06 for the band edges that are marked so", "program": "dft", "known_error": "In our tests on ten faces, ionisation energies were on average 0.4 eV off in HSE06 and 0.8 in r²SCAN, and up to 1.1 and 1.7 too low (MgO), and seven faces' affinities 0.3 and 0.4 eV off on average, and up to 0.9 and 1.2; the surface energy is untested."}, "notes": ["The band edges are the crystal's own, and leave out the face's states in the gap.", "The cut breaks 7.6 Hf–O (2.11 to 2.22 Å) bonds per nm², for the two new faces together.", "The slab is bare and stoichiometric. A learned potential (PET-OMat) chose its cut and starting positions, from which r²SCAN relaxed it, with its middle held. A reconstruction may have been missed.", "The values leave out spin–orbit coupling.", "The remaining notes are on the crystal's structure and ground state.", "In a wide-gap oxide of Ti, V, Nb, Ta, Mo or W, the gap in r²SCAN is typically 0 to 15% below the measured edge of absorption, by our tests."], "structure": {"cell": {"a": 11.455, "b": 7.881, "c": 7.444, "beta": 122.29}, "sites": [["Hf", "4e", 0, 0.0192, 0.25], ["Mo", "8f", 0.2179, 0.2781, 0.7577], ["O", "8f", 0.093, 0.1127, 0.5799], ["O", "8f", 0.1334, 0.4629, 0.6639], ["O", "8f", 0.1451, 0.2034, 0.2872], ["O", "8f", 0.1533, 0.1644, 0.9381]], "relaxed_in": "r²SCAN", "starting_structure": "a calculated one from the Materials Project", "slab": {"atoms": 66, "thickness_A": 16.2, "surface_cell": {"a": 6.95, "b": 7.63, "gamma": 96.0}}}, "values": {"surface_energy_J_per_m2": 0.64, "ionisation_energy_eV": 8.64, "electron_affinity_eV": 5.32, "ionisation_energy_hse06_eV": 9.41, "electron_affinity_hse06_eV": 5.03, "gap_at_face_eV": 3.02, "filled_surface_states_above_valence_top_eV": 0.29, "tensile_surface_stress_averaged_over_directions_N_per_m": 1.3, "outer_atoms_move_out_from_slab_middle_A": {"O": {"least": -0.05, "greatest": 0.2}}}, "ground_state": {"method": "r²SCAN", "program": "dft", "energy_above_hull_meV_per_atom": 0, "magnetic_order": "none"}, "run_times": {"this_property": ["The learned potential PET-OMat, first guess at the structure, which DFT may not use (22 atoms): 8 s on 4 vCPUs (Intel Xeon).", "The learned potential PET-OMat, screening and relaxations of candidate slabs, 4 runs: from 1.8 min (at most 128 atoms, 1 face) to 12 min (at most 128 atoms, 13 faces) on 16 vCPUs (Intel Xeon), summing to 22 min.", "r²SCAN relaxation in a fixed cell, 6 runs (9 k-points, cell with vacuum): from 76 s (44 atoms, 7 steps) to 4.9 min (44 atoms, 8 steps) on 16 vCPUs, summing to 20 min.", "r²SCAN single point, 6 runs (9 k-points, cell with vacuum): from 13 s (44 atoms) to 61 s (66 atoms) on 16 vCPUs, summing to 3.2 min.", "r²SCAN single point, 6 runs: from 9 s (22 atoms, 36 k-points) to 40 s (44 atoms, 4 k-points, cell with vacuum) on 4 vCPUs (AMD EPYC), summing to 2.3 min.", "r²SCAN single point with band energies, 3 runs (66 atoms, 9 k-points, bands at 20 k-points, cell with vacuum): 73 to 92 s each on 16 vCPUs (AMD EPYC), summing to 4.0 min.", "r²SCAN single point with band energies (22 atoms, 3×3×3 k-mesh, bands at 1 k-point): 8 s on 4 vCPUs (AMD EPYC).", "HSE06 single point with band energies (22 atoms, 3×3×3 k-mesh, bands at 3 k-points): 86 s on 16 vCPUs (Intel Xeon).", "HSE06 single point, 3 runs (44 atoms, 4 k-points, cell with vacuum): 5.1 to 7.5 min each on 16 vCPUs (AMD EPYC), summing to 19 min.", "Together these used 19 vCPU-hours.", "These runs were for 3 cuts of its faces together."]}}